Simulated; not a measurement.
{"formula": "La2Au3Ga2", "space_group": "Cmcm", "property": "relaxed structure and formation energy", "method": {"name": "r²SCAN", "program": "our DFT code", "known_error": "On alloys and other crystals with few anions or none in our tests, it missed measured formation enthalpies by 0.05 eV per atom and volumes by 1.5% on average. Its competing phases and elements may have used any of our builds. Put on one zero, their energies agreed within 0.13 meV per atom in nine of ten, but about one magnetic run in fifty ended in another state."}, "notes": ["A learned potential took the relaxation's first steps, and DFT finished it. No distortion of lower symmetry was looked for, except any that an order of spins or orbitals brings, so the crystal may be unstable against one.", "The values with spin–orbit coupling rest on a further run, with no atom moved. All the others leave it out. In our tests on six compounds, our DFT code and VASP differed by 0.01 eV per atom on average in the coupling's effect on the formation energy.", "The hull is built from a list of measured and predicted phases of these elements, in the same method. Most of those were relaxed by a learned potential and then loosely by DFT, which in a few left the potential's cell as it was.", "In our tests the cohesive energies of 22 transition metals missed by 0.4 eV per atom on average, and a compound carries its elements' errors in proportion.", "The states at the Fermi level are averaged over about 0.1 eV.", "A label such as La1 counts that element's sites, in the structure's order.", "The formation energy is relative to double hcp La, fcc Au and α-Ga.", "Our list of phases has no other structure of this formula, so none was compared."], "structure": {"cell": {"a": 4.324, "b": 20.191, "c": 7.29}, "sites": [["La", "4c", 0, 0.0587, 0.25], ["La", "4c", 0, 0.8417, 0.25], ["Au", "4c", 0, 0.2219, 0.25], ["Au", "8f", 0, 0.4355, 0.0557], ["Ga", "8f", 0, 0.3094, 0.5594]], "relaxed_in": "r²SCAN", "before_relaxation": {"source": "a calculated one from the Alexandria database", "space_group": "Cmcm", "cell": {"a": 4.34, "b": 20.315, "c": 7.374}, "sites": [["La", "4c", 0, 0.0582, 0.25], ["La", "4c", 0, 0.8419, 0.25], ["Au", "4c", 0, 0.2222, 0.25], ["Au", "8f", 0, 0.4355, 0.0565], ["Ga", "8f", 0, 0.3095, 0.5584]]}}, "values": {"formation_energy_eV_per_atom": -0.79, "energy_above_hull_meV_per_atom": 59, "cohesive_energy_eV_per_atom": 4.19, "band_gap_eV": 0.0, "states_at_fermi_level_per_eV_per_atom": 0.59, "unenhanced_sommerfeld_coefficient_mJ_per_K2_per_mol_of_atoms": 1.39, "density_g_per_cm3": 10.52, "volume_Å3_per_atom": 22.73, "magnetic_order": "none", "formation_energy_with_spin_orbit_eV_per_atom": -0.817, "band_gap_with_spin_orbit_eV": 0.0, "states_at_fermi_level_with_spin_orbit_per_eV_per_atom": 0.58, "dimensions_of_bonding": 3, "is_polar": false, "nearest_neighbours_Å": {"Au–Ga": 2.65, "La–Au": 3.11, "La–Ga": 3.19}, "neighbours": {"La1": "9 Au (4 at 3.11, 1 at 3.30 and 4 at 3.59 Å)", "La2": "6 Ga (4 at 3.19 and 2 at 3.35 Å) and 6 Au (4 at 3.21 and 2 at 3.24 Å)", "Au1": "6 Ga (4 at 2.65 and 2 at 2.87 Å) and 3 La (2 at 3.24 and 1 at 3.30 Å)", "Au2": "1 Ga at 2.68 Å, 2 Au at 2.73 and 2.83 Å and 6 La (2 at 3.11, 2 at 3.21 and 2 at 3.59 Å)", "Ga": "4 Au (2 at 2.65, 1 at 2.68 and 1 at 2.87 Å), 1 Ga at 2.78 Å and 3 La (2 at 3.19 and 1 at 3.35 Å) [2 more Ga at 3.34 Å]"}, "lowest_mixture_of_other_formulas": [{"formula": "La2Au3Ga", "space_group": "Pmm2", "share_of_atoms": 0.429, "formation_energy_eV_per_atom": -0.895, "structure_is_from": "Alexandria"}, {"formula": "LaAu2Ga2", "space_group": "P4/nmm", "share_of_atoms": 0.357, "formation_energy_eV_per_atom": -0.76, "structure_is_from": "Alexandria"}, {"formula": "LaAuGa", "space_group": "Imm2", "share_of_atoms": 0.214, "formation_energy_eV_per_atom": -0.905, "structure_is_from": "Alexandria"}], "energy_above_that_mixture_meV_per_atom": 59}, "notes_on_the_results": {"notes": ["No lower state came from starting with parallel or opposed spins."]}, "run_times": {"relaxation_and_ground_state": ["The learned potential PET-MAD, first guess at the structure, which DFT may not use (14 atoms): 10 s on 4 vCPUs (Intel Xeon).", "Our DFT code, r²SCAN single point, 3 runs (14 atoms): from 32 s (135 k-points, light settings) to 50 s (36 k-points, spin-polarised) on 4 vCPUs (Intel Xeon), summing to 2.0 min.", "Our DFT code, r²SCAN single point, 9 runs: from 7 s to 28 s (both of those: 14 atoms, 135 k-points, spin-polarised, light settings) on 16 vCPUs, summing to 2.6 min.", "Our DFT code, r²SCAN relaxation, 2 runs (14 atoms): 15 s (320 k-points, 5 steps) and 18 s (120 k-points, 6 steps) on 16 vCPUs (AMD EPYC).", "Our DFT code, r²SCAN single point with band energies (14 atoms, 162 k-points, bands at 152 k-points): 17 s on 16 vCPUs (AMD EPYC).", "Our DFT code, r²SCAN single point with density of states (14 atoms, 80 k-points, 640-point k-mesh for the density of states): 16 s on 16 vCPUs (AMD EPYC).", "Our DFT code, r²SCAN+SOC single point with density of states (14 atoms, 80 k-points, 640-point k-mesh for the density of states): 53 s on 16 vCPUs (AMD EPYC).", "Together these used 81 vCPU-minutes."]}}